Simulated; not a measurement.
{"formula": "MnGaSn2S5", "space_group": "Cmc2_1", "property": "band gap", "method": {"name": "HSE06, without phonons or spin–orbit coupling", "program": "dft", "known_error": "In our tests HSE06 left no gap in two magnets that are measured to have one of about 1 eV or more."}, "notes": ["The calculation keeps the crystal's symmetry, so it could miss a gap that needs orbitals or charges to order, or atoms to pair.", "The remaining notes are on the crystal's structure and ground state.", "r²SCAN+rVV10 can give a metal moments that are too large, or that the real one lacks, and can choose the wrong order."], "caution": "The crystal's structure or ground state is in some doubt; see the notes after the results.", "structure": {"cell": {"a": 3.63, "b": 18.105, "c": 11.923}, "sites": [["Mn", "4a", 0, 0.2173, 0], ["Ga", "4a", 0, 0.4354, 0.4326], ["Sn", "4a", 0, 0.104, 0.2711], ["Sn", "4a", 0, 0.1324, 0.6335], ["S", "4a", 0, 0.0399, 0.0417], ["S", "4a", 0, 0.2836, 0.6326], ["S", "4a", 0, 0.3142, 0.3744], ["S", "4a", 0, 0.3535, 0.9789], ["S", "4a", 0, 0.4983, 0.2689]], "relaxed_in": "r²SCAN+rVV10", "starting_structure": "a calculated one from the Alexandria database"}, "values": {"band_gap_eV": 0.0}, "ground_state": {"method": "r²SCAN+rVV10", "program": "dft", "energy_above_hull_meV_per_atom": 59, "band_gap_eV": 0.0, "band_gap_with_spin_orbit_eV": 0.0, "magnetic_order": "antiferromagnetic"}, "notes_on_the_results": {"notes": ["The bands touch, cross or nearly do, so any gap is under 0.05 eV.", "The band edges aren't followed once the gap has closed, so how far the bands overlap or have crossed is unknown.", "The remaining notes are on the crystal's structure and ground state.", "The ground state's bands, in r²SCAN+rVV10, touch or overlap only slightly, and that functional can close a real gap."]}, "run_times": {"this_property": ["HSE06 single point with band energies, 2 runs (36 atoms, 12 k-points, bands at 6 k-points, spin-polarised): 19 to 20 min each on 32 vCPUs (AMD EPYC).", "PBEsol+U single point, 2 runs (36 atoms, 4 k-points, spin-polarised): 21 to 26 s each on 4 vCPUs (AMD EPYC).", "PBEsol+U search for the lowest filling of the orbitals (36 atoms, 4 k-points, spin-polarised, light settings): 75 s on 4 vCPUs (AMD EPYC).", "Together these used 21 vCPU-hours."]}}